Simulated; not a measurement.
{"formula": "Y2RuIr3P4", "space_group": "P-4m2", "property": "orbital make-up of the electronic states", "method": {"name": "r²SCAN, with Löwdin's projections of the states", "program": "our DFT code", "known_error": "In our tests on 61 crystals, our DFT code and VASP agreed within 0.05 eV on a centre and 1 point on a share nine times in ten, but another choice of orbitals often changes a share by 10 to 60% of itself, and typically moves a centre by 0.1 eV, or by 0.3 for an early metal's d and 0.7 for a metal's p."}, "notes": ["Our DFT code projects the states on free atoms' orbitals, made orthogonal by Löwdin's method, and our own script averages over energy, so counts and shares are approximate.", "A shell's centre is the mean energy of the middle 80% of its filled states, over all its element's atoms, and its marks are the means around their 10% and 90% points. Its count includes its share of the bonds, so a formally empty shell has one too.", "Energies are from the Fermi level, and states are counted down to −12 eV, or −17 for Y 4d and P 3p. A shell may have gaps between its marks, so its centre is a mean and needn't be a level. Weight in a distant band can pull a mark far out, and the centre too.", "Densities of states are of both spins, and are converged to about 5%, except beside narrow peaks and in dips. Those at the Fermi level are averaged over about 0.1 eV, so beside a steep edge they take in its tail.", "The rest of the states lies in shells that aren't named, such as most elements' outer s, or in no orbital, as between the atoms. Most metals' empty p shells aren't projected on, so their neighbours' counts and shares take in part of that weight.", "The d shell of Y is wide enough to take in part of the neighbours' states, so its weight in the filled states and at the Fermi level can be too high.", "These states are calculated without spin–orbit coupling, which would split Ir 5d."], "values": {"filled_shells": {"Y 4d": {"electrons_per_atom": 2.2, "centre_eV": -3.24, "lower_mark_eV": null, "upper_mark_eV": -0.6}, "Ru 4d": {"electrons_per_atom": 7.3, "centre_eV": -2.92, "lower_mark_eV": -5.8, "upper_mark_eV": -1.1}, "Ir 5d": {"electrons_per_atom": 7.8, "centre_eV": -4.03, "lower_mark_eV": -6.8, "upper_mark_eV": -1.6}, "P 3p": {"electrons_per_atom": 3.5, "centre_eV": -5.48, "lower_mark_eV": -7.8, "upper_mark_eV": -1.5}}, "states_at_the_fermi_level_per_eV_per_atom": 0.35, "mean_states_per_eV_per_atom_in_ranges_from_the_fermi_level": {"−1.5 to 0 eV": 0.43, "−0.3 to 0 eV": 0.3, "0 to 0.3 eV": 0.37, "0 to 1.5 eV": 0.39}, "shares_at_the_fermi_level_percent": {"Y 4d": 30, "P 3p": 22, "Ir 5d": 21, "Ru 4d": 14, "the rest": 14}, "states_at_the_fermi_level_per_eV_per_atom_of_its_element": {"Y 4d": 0.52, "Ru 4d": 0.48, "Ir 5d": 0.25, "P 3p": 0.19}}, "structure": {"cell": {"a": 4.134, "c": 9.368}, "sites": [["Y", "2g", 0, 0.5, 0.261], ["Ru", "1a", 0, 0, 0], ["Ir", "1b", 0.5, 0.5, 0], ["Ir", "2g", 0, 0.5, 0.6148], ["P", "1c", 0.5, 0.5, 0.5], ["P", "1d", 0, 0, 0.5], ["P", "2g", 0, 0.5, 0.8667]], "relaxed_in": "r²SCAN", "starting_structure": "a calculated one from the Alexandria database"}, "ground_state": {"method": "r²SCAN", "program": "our DFT code", "energy_above_hull_meV_per_atom": 21, "magnetic_order": "none"}, "notes_on_the_results": {"notes": ["Part of Y 4d lies far down, among the s bands, which pull its lower mark down to −9.8 eV, so that isn't given as a value.", "Within 1.5 eV of the Fermi level the density of states, per eV and atom and averaged over about 0.1 eV, is highest (0.69) at the lower end of that range. Within 1.5 eV of the Fermi level it is lowest (0.28) at −0.35 eV."]}, "run_times": {"this_property": ["Our DFT code, r²SCAN single point with density of states (10 atoms, 324 k-points, 1,792-point k-mesh for the density of states): 28 s on 16 vCPUs (AMD EPYC)."]}}